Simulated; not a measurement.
{"formula": "Ba2PoO", "space_group": "P4/nmm", "property": "effective masses", "method": {"name": "r²SCAN+rVV10 without spin–orbit coupling or phonons, as the bare bands' conductivity masses, averaged over each edge's carriers at 300 K", "program": "The DFT code and BoltzTraP2 26.3.1", "known_error": "Without spin–orbit coupling, masses in compounds of Tl, Pb, Bi, Po or At can be far off, and in our tests on two lead chalcogenides were about four times the measured ones or more."}, "notes": ["A carrier's mass is the harmonic mean over directions.", "The distance to the next band is the least at one k-point, among the states within 0.1 eV of the edge.", "Spin–orbit coupling on its heavy atoms can change the masses markedly.", "The remaining notes are on the crystal's structure and ground state.", "Nearly all the compounds of Po from which the hull is built are copies of like elements' compounds, so a missing competing phase is likelier than usual.", "Without spin–orbit coupling, the gap in r²SCAN+rVV10 of a compound of Pb, Bi or Po can be far wider than the real one, as it is in PbTe and Bi₂Te₃.", "With spin–orbit coupling a gap in r²SCAN+rVV10 is usually too narrow, so it needn't be nearer the real one than the gap without."], "structure": {"origin_choice": 2, "cell": {"a": 5.092, "c": 10.093}, "sites": [["Ba", "2a", 0.75, 0.25, 0], ["Ba", "2c", 0.25, 0.25, 0.3296], ["Po", "2c", 0.25, 0.25, 0.7015], ["O", "2c", 0.25, 0.25, 0.0875]], "relaxed_in": "r²SCAN+rVV10", "starting_structure": "a guess, made by putting other elements into another crystal's structure, with its cell estimated from like compounds, by learned potentials and a fit to DFT's volumes"}, "values": {"electron_mass_mₑ": 0.37, "electron_masses_by_direction_mₑ": {"in the ab plane": 0.28, "along c": 0.98}, "electron_density_of_states_mass_mₑ": 0.41, "effective_density_of_conduction_states_at_300_K_per_cm3": 6.7e+18, "conduction_bottom_at": "Γ", "distance_to_the_next_conduction_band_eV": 0.63, "hole_mass_mₑ": 0.87, "hole_masses_by_direction_mₑ": {"in the ab plane": 2.6, "along c": 0.37}, "hole_density_of_states_mass_mₑ": 2.0, "effective_density_of_valence_states_at_300_K_per_cm3": 6.9e+19, "valence_top_at": "Γ", "distance_to_the_next_valence_band_eV": 0.0}, "ground_state": {"method": "r²SCAN+rVV10", "program": "dft", "energy_above_hull_meV_per_atom": 0, "magnetic_order": "none"}, "run_times": {"this_property": ["r²SCAN+rVV10 single point with band energies (8 atoms, 75 k-points, bands at 30 k-points): 14 s on 4 vCPUs (AMD EPYC).", "r²SCAN+rVV10 single point with band energies, 5 runs (8 atoms, 75 k-points): from 20 s (bands at 138 k-points) to 28 s (bands at 320 k-points) on 16 vCPUs (Intel Xeon), summing to 2.0 min.", "BoltzTraP2, band interpolation and Boltzmann transport (8 atoms, 6 bands, 640 irreducible k-points): 13 s on 4 vCPUs (AMD EPYC).", "Together these used 34 vCPU-minutes."]}}